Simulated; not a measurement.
{"formula": "CuCrZrS4", "space_group": "Cm", "property": "effective masses", "method": {"name": "r²SCAN without spin–orbit coupling or phonons, as the bare bands' conductivity masses, averaged over each edge's carriers at 300 K", "program": "The DFT code and BoltzTraP2 26.3.1", "known_error": "We have no test on magnets, whose masses depend strongly on the functional."}, "notes": ["A carrier's mass is the harmonic mean over directions.", "The distance to the next band is the least at one k-point, among the states within 0.1 eV of the edge.", "The moments are held in their order, which a real crystal may have lost at 300 K. Another order, even of nearly the same energy, can halve or double a heavy mass.", "The remaining notes are on the crystal's structure and ground state.", "r²SCAN can choose the wrong magnetic order, or give one to a crystal that really has none."], "caution": "Some of these results are doubtful; see the notes after them.", "structure": {"cell": {"a": 16.245, "b": 3.599, "c": 6.189, "beta": 130.21}, "sites": [["Cu", "2a", 0, 0, 0], ["Cr", "2a", 0.2179, 0, 0.3703], ["Zr", "2a", 0.712, 0, 0.8662], ["S", "2a", 0.0973, 0, 0.4848], ["S", "2a", 0.3265, 0, 0.2308], ["S", "2a", 0.5959, 0, 0.0099], ["S", "2a", 0.8229, 0, 0.698]], "relaxed_in": "r²SCAN", "starting_structure": "a calculated one from the Materials Project"}, "values": {"electron_mass_mₑ": 0.71, "electron_masses_by_direction_mₑ": {"along b": 0.29, "at 22° from the normal to the ab plane": 1.3, "at 9° from [10−1]": 12}, "electron_density_of_states_mass_mₑ": 1.4, "effective_density_of_conduction_states_at_300_K_per_cm3": 4e+19, "distance_to_the_next_conduction_band_of_its_spin_eV": 0.09, "hole_mass_mₑ": 1.4, "hole_masses_by_direction_mₑ": {"at 15° from [10−1]": 1.0, "at 22° from the normal to the bc plane": 1.5, "along b": 1.8}, "hole_density_of_states_mass_mₑ": 1.4, "effective_density_of_valence_states_at_300_K_per_cm3": 4e+19, "distance_to_the_next_valence_band_of_its_spin_eV": 0.01}, "ground_state": {"method": "r²SCAN", "program": "dft", "energy_above_hull_meV_per_atom": 52, "magnetic_order": "antiferromagnetic"}, "notes_on_the_results": {"notes": ["The gap of these bands, 0.81 eV, is well under HSE06's, 1.37, but HSE06 can overstate the gaps of such compounds, so either may be the nearer.", "The magnetic cell is twice as large as the crystal's primitive cell. That folds the bands, so the next band can be the same one, brought from another wavevector.", "The remaining notes are on the crystal's structure and ground state.", "The crystal's relaxation moved far from the starting structure.", "The crystal lies 52 meV per atom above another structure of this formula, one from the Materials Project in space group Imma.", "Without a U, the gap in r²SCAN of a compound with moments on an open d shell can be several times too narrow."]}, "run_times": {"this_property": ["r²SCAN single point with band energies, 6 runs (14 atoms, 144 k-points, spin-polarised): from 41 s (bands at 64 k-points) to 2.2 min (bands at 320 k-points) on 16 vCPUs (Intel Xeon), summing to 8.1 min.", "BoltzTraP2, band interpolation and Boltzmann transport (14 atoms, 14 bands, 643 irreducible k-points): 35 s on 4 vCPUs (AMD EPYC).", "Together these used 2.2 vCPU-hours."]}}